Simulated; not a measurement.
{"formula": "SrGe2O5", "space_group": "Cmce", "property": "lattice thermal conductivity", "of": {"temperature_K": 300}, "method": {"name": "the phonons' Boltzmann equation with three-phonon, four-phonon and isotope scattering, and wave-like tunnelling between branches, on forces from r²SCAN", "program": "The DFT code, phono3py 4.13 and FourPhonon 1.3, with our own scripts for the force constants", "known_error": "In our test of r²SCAN near 300 K on 44 crystals that are bonded in three dimensions, it lay typically 13% above single crystals' measured values and 50% above polycrystals', and one in ten was off by a factor of 2."}, "notes": ["The crystal is taken as perfectly ordered, and any mixing of its elements on one kind of site, as in a solid solution, would usually lower the conductivity, and greatly if their masses differ widely.", "The conductivity is a mean over directions, for the perfect lattice as it is at 0 K, whether or not that survives to this temperature.", "The force constants were fitted to the forces in 46 randomly displaced supercells, with Born charges found by perturbation theory with r²SCAN.", "The strongest bonds set the cubic forces' share, which says little of a loosely held atom.", "The carriers' medians are weighted by the heat that each mode carries, and that of the free path needn't be the product of the other two. These medians follow whichever modes still carry the heat, so more scattering can raise them.", "The carriers' speed along a direction is only its part that way, and the figures that name no direction are of the mean.", "Branches are counted from the lowest at each wavevector.", "The phonons' mesh has 210 wavevectors, and a listed mode's share of the heat is that of all its equivalent wavevectors together. The modes nearest Γ also stand for the longer waves that the mesh misses, so their shares, and those of the lowest frequencies, depend on the mesh. The four-phonon rates are sampled at random, so the lifetime and share of a mode that is scattered mostly that way can be far off.", "Tunnelling between branches is in the conductivity, and is left out of the shares of the heat and of the medians.", "An element's sites are numbered in the order in which the structure lists them.", "Wavevectors q are in the reciprocal axes of the conventional cell.", "The remaining notes are on the crystal's structure and ground state.", "The gap in r²SCAN is typically 20 to 30% too narrow, by our tests."], "values": {"conductivity_W_per_m_K": 2.9, "conductivity_by_axis_W_per_m_K": {"a": 4.7, "b": 2.5, "c": 1.6}, "isotopically_pure_conductivity_W_per_m_K": 3.0, "conductivity_in_100_nm_grains_W_per_m_K": 2.5, "conductivity_by_axis_within_one_100_nm_grain_W_per_m_K": {"a": 4.0, "b": 2.2, "c": 1.4}, "frequency_below_which_heat_is_carried_in_100_nm_grains_cm-1": {"50%": 111, "90%": 401}, "percent_of_heat_by_the_lowest_three_branches_in_100_nm_grains": 29, "lattice_thermal_diffusivity_mm2_per_s": 1.1, "isochoric_heat_capacity_MJ_per_m3_K": 2.68, "heat_carriers": {"median_free_path_nm": 5.6, "median_speed_km_per_s": 2.7, "median_lifetime_ps": 2.4, "percent_of_heat_capacity_that_carries_half_the_heat": 1.7}, "heat_carriers_along_the_best_direction": {"median_speed_km_per_s": 2.5, "median_lifetime_ps": 1.8, "percent_of_heat_capacity_that_carries_half_the_heat": 1.4}, "heat_carriers_along_the_worst_direction": {"median_speed_km_per_s": 2.1, "median_lifetime_ps": 5.1, "percent_of_heat_capacity_that_carries_half_the_heat": 0.28}, "frequency_below_which_heat_is_carried_cm-1": {"50%": 85, "90%": 369}, "percent_of_heat_by_frequency_cm-1": {"0 to 100": 54, "100 to 200": 20, "200 to 300": 11, "300 to 400": 6, "400 to 500": 3, "500 to 600": 2, "over 600": 4}, "percent_of_heat_by_branch": {"1": 19, "2": 14, "3": 3, "4": 5, "5": 8, "6": 1, "7 to 96": 49}, "modes_that_carry_the_most_heat": [{"branch": 2, "at": "q = (1/7, 0, 0)", "equivalent_wavevectors": 2, "frequency_cm-1": 35, "speed_km_per_s": 3.9, "lifetime_ps": 22, "percent_of_heat": 3.1}, {"branch": 5, "at": "q = (1/7, 0, 1/3)", "equivalent_wavevectors": 4, "frequency_cm-1": 70, "speed_km_per_s": 5.5, "lifetime_ps": 6.6, "percent_of_heat": 3.0}, {"branch": 5, "at": "q = (1/7, 1/5, 0)", "equivalent_wavevectors": 4, "frequency_cm-1": 76, "speed_km_per_s": 6.1, "lifetime_ps": 4.8, "percent_of_heat": 2.6}, {"branch": 1, "at": "q = (1/7, 0, 1/3)", "equivalent_wavevectors": 4, "frequency_cm-1": 39, "speed_km_per_s": 3.5, "lifetime_ps": 14, "percent_of_heat": 2.5}, {"branch": 2, "at": "q = (1/7, 1/5, 1/3)", "equivalent_wavevectors": 8, "frequency_cm-1": 50, "speed_km_per_s": 3.5, "lifetime_ps": 8.0, "percent_of_heat": 2.5}, {"branch": 1, "at": "q = (0, 1/5, 0)", "equivalent_wavevectors": 2, "frequency_cm-1": 19, "speed_km_per_s": 2.8, "lifetime_ps": 46, "percent_of_heat": 2.4}, {"branch": 1, "at": "q = (1/7, 0, 0)", "equivalent_wavevectors": 2, "frequency_cm-1": 25, "speed_km_per_s": 3.0, "lifetime_ps": 27, "percent_of_heat": 2.2}, {"branch": 2, "at": "q = (1/7, 1/5, 0)", "equivalent_wavevectors": 4, "frequency_cm-1": 46, "speed_km_per_s": 3.8, "lifetime_ps": 10, "percent_of_heat": 2.2}], "heat_capacity_weighted_anharmonic_linewidth_percent_of_frequency": 2.6, "cubic_forces_at_classical_thermal_displacements_percent_of_harmonic": 14, "four_phonon_percent_of_heat_carrying_phonons_scattering": 18, "tunnelling_percent_of_conductivity": 16}, "structure": {"cell": {"a": 5.463, "b": 9.726, "c": 13.768}, "sites": [["Sr", "8f", 0, 0.162, 0.0833], ["Ge", "8f", 0, 0.0052, 0.6365], ["Ge", "8f", 0, 0.1735, 0.8214], ["O", "8e", 0.25, 0.2501, 0.25], ["O", "8f", 0, 0.0046, 0.7623], ["O", "8f", 0, 0.1672, 0.4059], ["O", "16g", 0.2419, 0.0935, 0.9126]], "relaxed_in": "r²SCAN", "starting_structure": "a calculated one from the Open Quantum Materials Database"}, "ground_state": {"method": "r²SCAN", "program": "dft", "energy_above_hull_meV_per_atom": 19, "magnetic_order": "none"}, "notes_on_the_results": {"notes": ["The conductivity would be 29% higher without four-phonon scattering, and 1% lower in the relaxation-time approximation.", "Our own correction for the longest sound waves, which phono3py's mesh samples poorly, gives 11% of the conductivity.", "The grains' walls are taken to scatter every phonon. The conductivity in grains includes 0.47 W/(m K) of tunnelling, which was calculated again with the walls' scattering added to the modes' widths. The values by axis within one grain include tunnelling.", "Tunnelling isn't calculated again for the mean values without four-phonon scattering and with one isotope of each element, but is held at 0.47 W/(m K).", "By the fitted force constants, the lowest optical mode at Γ is 47 cm⁻¹, moving the atoms mostly along b, with 53% of its kinetic energy on Ge (28% on Ge2 and 25% on Ge1), 26% on O and 21% on Sr; and the lowest mode of the waves that double the cell, at q = (0, 0, 1/2), is 29 cm⁻¹, moving the atoms mostly along b, with 48% of its kinetic energy on Ge (24% on Ge1 and 24% on Ge2), 27% on Sr and 25% on O. Under 40 cm⁻¹ the fit can be off by tens of cm⁻¹, and can hide a weak instability. A mode can be low because its atoms are heavy, so these shares needn't show which atom is held most loosely.", "A separate calculation of its harmonic spectrum, by frozen waves, found no imaginary mode at its own wavevectors.", "The remaining notes are on the crystal's structure and ground state.", "Another structure of this formula, one built by analogy in space group P-1, lies 9 meV per atom below the crystal."]}, "run_times": {"this_property": ["Drawing of randomly displaced supercells: 3 s on 4 vCPUs (Intel Xeon).", "r²SCAN single point, 50 runs: from 7 s (96 atoms, 3 k-points) to 58 s (160 atoms, 2×2×2 k-mesh) on 16 vCPUs (AMD EPYC), summing to 16 min.", "r²SCAN DFPT permittivity and Born charges with their ground state (32 atoms, 50 k-points, further k-points of its own for the field's response): 3.5 min on 4 vCPUs (Intel Xeon 6975P-C).", "phono3py and FourPhonon, phonon Boltzmann transport with three-phonon scattering and randomly sampled four-phonon processes, after a fit of force constants to given forces (32 atoms, 210 three-phonon q-points): 12 min on 16 vCPUs (AMD EPYC).", "Together these used 7.7 vCPU-hours."]}}